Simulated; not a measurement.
{"formula": "CrAl10", "space_group": "Fd-3m", "property": "Bader charges", "method": {"name": "r²SCAN, with Bader's analysis of the density", "program": "our DFT code", "known_error": "In our tests on over 100 crystals, our DFT code's and VASP's mean charges of an element differed by 0.01 e in the median, and by about 0.3 e at most, in perchlorates, where our DFT code's match a calculation with all the electrons."}, "notes": ["Sites are numbered by element in the order of the structure's list, and are given only where an element's atoms differ by 0.05 e or more.", "A Bader charge is not an oxidation state: in a salt it's usually smaller, and in an alloy it also counts how the atoms share the space.", "Our own script averages the atoms' charges, and gives any maximum of the density on a bond between two like atoms of a non-metal or metalloid to those atoms.", "Electrons between the atoms, as in an electride, count as an atom's unless the density has a maximum there.", "The remaining notes are on the crystal's structure and ground state.", "r²SCAN puts the magnetic metals Cr, Fe and Co too low in energy beside many of their compounds, so one that has been made can seem unstable, most of all where that element is among its competing phases.", "r²SCAN can give a metal moments that are too large, or that the real one lacks, and can choose the wrong order."], "structure": {"origin_choice": 2, "cell": {"a": 14.267}, "sites": [["Cr", "16c", 0, 0, 0], ["Al", "16d", 0.5, 0.5, 0.5], ["Al", "48f", 0.263, 0.125, 0.125], ["Al", "96g", 0.0594, 0.0594, 0.8239]], "relaxed_in": "r²SCAN", "starting_structure": "a guess, made by putting other elements into another crystal's structure, and relaxing or resizing it with learned potentials"}, "values": {"mean_charges_e": {"Cr": -1.83, "Al": 0.18}, "charges_of_unlike_sites_e": {"Al1": 0.23, "Al2": 0.31, "Al3": 0.11}, "mean_basin_volumes_Å3": {"Cr": 20.0, "Al": 16.1}}, "ground_state": {"method": "r²SCAN", "program": "our DFT code", "energy_above_hull_meV_per_atom": 51, "magnetic_order": "ferromagnetic"}, "run_times": {"this_property": ["Our DFT code, r²SCAN single point with Bader charges (44 atoms, 128 k-points, spin-polarised): 4.5 min on 16 vCPUs (AMD EPYC)."]}}